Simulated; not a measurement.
{"formula": "BaTaF7", "space_group": "P2_1/c", "property": "refractive index and optical absorption", "method": {"name": "r²SCAN by independent particles, moved to HSE06's gap, without excitons, local fields, phonons or spin–orbit coupling", "program": "dft", "known_error": "In our tests on 54 crystals with direct gaps over 1.2 eV, it missed the refractive index measured below the gap by 3% on average, while Abbe numbers were about a quarter too high, and absorption near the edge was often only half the measured."}, "notes": ["The onsets share the error of HSE06's gap. We have no test on such crystals, and in our tests on other compounds of early transition metals HSE06 was usually wider than the measured gap, mostly an edge of absorption, by 0.4 to 1.0 eV.", "The remaining notes are on the crystal's structure and ground state.", "The gap of a halide in r²SCAN is typically 25 to 35% too narrow, by our tests.", "With spin–orbit coupling a gap in r²SCAN is usually too narrow, so it needn't be nearer the real one than the gap without."], "caution": "Some of these results are doubtful; see the notes after them.", "structure": {"cell": {"a": 4.891, "b": 9.844, "c": 12.999, "beta": 104.97}, "sites": [["Ba", "4e", 0.2462, 0.172, 0.4924], ["Ta", "4e", 0.354, 0.5106, 0.6815], ["F", "4e", 0.08, 0.6521, 0.667], ["F", "4e", 0.0847, 0.0938, 0.079], ["F", "4e", 0.2225, 0.0733, 0.2923], ["F", "4e", 0.2517, 0.5899, 0.0047], ["F", "4e", 0.3963, 0.6342, 0.325], ["F", "4e", 0.3725, 0.1002, 0.7076], ["F", "4e", 0.4921, 0.6076, 0.5781]], "relaxed_in": "r²SCAN", "starting_structure": "a calculated one from the Alexandria database"}, "values": {"refractive_index_at_long_wavelengths": 1.5, "electronic_permittivity": 2.25, "refractive_index_at_589_nm": 1.51, "refractive_index_at_589_nm_by_polarisation": {"nearly perpendicular to the ab plane": 1.5, "at 7° from a": 1.51, "along b": 1.52}, "birefringence_at_long_wavelengths": 0.02, "birefringence_at_589_nm": 0.021, "abbe_number": 72, "onset_of_direct_absorption_at_1_per_μm_eV": 7.16, "onset_above_band_gap_eV": 0.38, "onset_of_direct_absorption_at_10_per_μm_eV": 8.63, "direct_absorption_at_589_nm_per_μm": 0, "efficiency_of_an_ideal_solar_cell_0.5_μm_thick_by_direct_absorption_percent": 0.0}, "ground_state": {"method": "r²SCAN", "program": "dft", "energy_above_hull_meV_per_atom": 63, "magnetic_order": "none"}, "notes_on_the_results": {"notes": ["Every transition is moved up by 1.43 eV, which makes the least direct gap 6.78 eV, as in HSE06. That is also its band gap.", "The transition across r²SCAN's least direct gap, at Γ, is forbidden or nearly so: its Kane energy 2|p|²/m is under 0.01 eV. The first transition at that point whose mean Kane energy is 1 eV or more lies 2.14 eV higher.", "Direct absorption that is under 1 per μm, but can still matter in a thick piece, begins at the least direct gap of 6.78 eV.", "Some polarisation reaches 1 per μm at 7.14 eV, and at 7.36 eV all of them do, a spread of 0.23 eV. The first polarisation lies at 48° from a and the last along a, 46° apart.", "Up to 14 eV, the mean ε₂, smoothed by 0.1 eV, has peaks of 0.14 at 7.4 eV, 5.6 at 9.3 eV, 1.6 at 10.0 eV and 2.9 at 13.6 eV.", "Spin–orbit coupling, which is left out, narrows the least direct gap by 0.12 eV, and may move the onsets by as much.", "The remaining notes are on the crystal's structure and ground state.", "The crystal's relaxation moved far from the starting structure.", "The crystal lies 63 meV per atom above another structure of this formula, one from the Materials Project in space group Pa-3.", "The ground state's band edges weren't searched for again with spin–orbit coupling, so its gap with that may be too wide."]}, "run_times": {"this_property": ["HSE06 single point with band energies (36 atoms, 12 k-points, bands at 6 k-points): 40 s on 32 vCPUs (Intel Xeon).", "r²SCAN single point with independent-particle optics (36 atoms, 36 k-points, 18-point k-mesh for the optics, 306 bands, k·p interpolation between the k-points): 41 s on 16 vCPUs (AMD EPYC).", "r²SCAN single point with independent-particle optics (36 atoms, 36 k-points, 1 k-point for the optics, 114 empty bands): 22 s on 16 vCPUs (AMD EPYC).", "Together these used 38 vCPU-minutes."]}}